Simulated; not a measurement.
{"formula": "Sr5Al5Si", "space_group": "P-6m2", "property": "relaxed structure and formation energy", "method": {"name": "r²SCAN", "program": "dft", "known_error": "On alloys and other crystals with few anions or none in our tests, it missed measured formation enthalpies by 0.05 eV per atom and volumes by 1.5% on average. Its competing phases and elements may have used one too. Put on one zero, their energies agreed within 0.13 meV per atom in nine of ten, but about one magnetic run in fifty ended in another state."}, "notes": ["A learned potential took the relaxation's first steps, and DFT finished it. No distortion of lower symmetry was looked for, except any that an order of spins or orbitals brings, so the crystal may be unstable against one.", "The hull is built from a list of measured and predicted phases of these elements, in the same method. Most of those were relaxed by a learned potential and then loosely by DFT, which in a few left the potential's cell as it was.", "The states at the Fermi level are averaged over about 0.1 eV.", "A label such as Sr1 counts that element's sites, in the structure's order.", "The formation energy is relative to fcc Sr (ferromagnetic in r²SCAN, unlike the real metal; the moments lower that metal by about 8 meV per Sr atom), fcc Al and diamond Si.", "Our list of phases has no other structure of this formula, so none was compared."], "structure": {"cell": {"a": 5.753, "c": 10.718}, "sites": [["Sr", "1a", 0, 0, 0], ["Sr", "2h", "1/3", "2/3", 0.3197], ["Sr", "2i", "2/3", "1/3", 0.1906], ["Al", "2g", 0, 0, 0.3073], ["Al", "3k", 0.8277, 0.1723, 0.5], ["Si", "1c", "1/3", "2/3", 0]], "relaxed_in": "r²SCAN", "before_relaxation": {"source": "a calculated one from the Alexandria database", "space_group": "P-6m2", "cell": {"a": 5.781, "c": 10.66}, "sites": [["Sr", "1a", 0, 0, 0], ["Sr", "2h", "1/3", "2/3", 0.3206], ["Sr", "2i", "2/3", "1/3", 0.1913], ["Al", "2g", 0, 0, 0.3066], ["Al", "3k", 0.8265, 0.1735, 0.5], ["Si", "1c", "1/3", "2/3", 0]]}}, "values": {"formation_energy_eV_per_atom": -0.31, "energy_above_hull_meV_per_atom": 33, "cohesive_energy_eV_per_atom": 3.18, "band_gap_eV": 0.0, "states_at_fermi_level_per_eV_per_atom": 0.36, "unenhanced_sommerfeld_coefficient_mJ_per_K2_per_mol_of_atoms": 0.86, "density_g_per_cm3": 3.25, "volume_Å3_per_atom": 27.93, "magnetic_order": "none", "dimensions_of_bonding": 3, "is_polar": false, "nearest_neighbours_Å": {"Al–Al": 2.69, "Sr–Al": 3.29, "Sr–Si": 3.32}, "neighbours": {"Sr1": "2 Al at 3.29 Å, 3 Si at 3.32 Å and 6 Sr at 3.90 Å", "Sr2": "9 Al (3 at 3.32 and 6 at 3.47 Å), 1 Si at 3.43 Å and 4 Sr (3 at 3.60 and 1 at 3.86 Å)", "Sr3": "6 Al (3 at 3.55 and 3 at 3.68 Å), 7 Sr (3 at 3.60, 3 at 3.90 and 1 at 4.09 Å) and 3 Si at 3.90 Å", "Al1": "3 Al at 2.69 Å and 7 Sr (1 at 3.29, 3 at 3.32 and 3 at 3.55 Å)", "Al2": "6 Al (2 at 2.69, 2 at 2.78 and 2 at 2.97 Å) and 6 Sr (4 at 3.47 and 2 at 3.68 Å) [icosahedron]", "Si": "11 Sr (3 at 3.32, 2 at 3.43 and 6 at 3.90 Å)"}, "lowest_mixture_of_other_formulas": [{"formula": "Sr7Al10", "space_group": "R-3m", "share_of_atoms": 0.708, "formation_energy_eV_per_atom": -0.29, "structure_is_by_analogy": true}, {"formula": "Sr2Si", "space_group": "Pnma", "share_of_atoms": 0.159, "formation_energy_eV_per_atom": -0.463, "structure_is_from": "the Materials Project"}, {"formula": "Sr3Al2Si2", "space_group": "Immm", "share_of_atoms": 0.133, "formation_energy_eV_per_atom": -0.483, "structure_is_from": "the Materials Project"}], "energy_above_that_mixture_meV_per_atom": 33}, "notes_on_the_results": {"notes": ["The relaxed crystal is itself among the listed phases, one from Alexandria.", "No moments survive from a start with parallel spins."]}, "run_times": {"relaxation_and_ground_state": ["The learned potential PET-MAD, first guess at the structure, which DFT may not use (11 atoms): 15 s on 4 vCPUs (AMD EPYC).", "r²SCAN single point, 4 runs (11 atoms): from 12 s (144 k-points, light settings) to 22 s (405 k-points) on 4 vCPUs (AMD EPYC), summing to 66 s.", "r²SCAN relaxation, 2 runs (11 atoms): 10 s (405 k-points, 4 steps) and 14 s (196 k-points, 5 steps) on 16 vCPUs (AMD EPYC).", "r²SCAN single point with band energies (11 atoms, 196 k-points, bands at 76 k-points): 14 s on 16 vCPUs (AMD EPYC).", "Together these used 16 vCPU-minutes."]}}